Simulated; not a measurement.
{"subject": "a clean grain boundary", "material": "Ti (hcp)", "boundary": "(30-31)[1-210] symmetric tilt boundary", "method": "Plane-wave PAW DFT in our DFT code, at 0 K, without vibrations or spin–orbit coupling, with r²SCAN from a ferromagnetic start, as it made the boundary magnetic. The cell is a periodic bicrystal of 60 atoms, with two equivalent boundaries about 13 Å apart. r²SCAN relaxed its atoms (to 0.01 eV/Å, from a shaken start in place of the program's test for saddles) and its third vector, with the other two held at r²SCAN's bulk lattice. The boundary's energy is the bicrystal's excess over the perfect crystal, on the same k-points in the plane. The work of separation is the energy to part one boundary into two faces in the same repeat, so it has no plastic work and no larger reconstruction. The faces are as the cut leaves them, and may keep part of the boundary. r²SCAN relaxed the faces on a coarser mesh, and their energy is on the bicrystal's. The values in PBEsol and RPBE are single points on r²SCAN's structures, scaled evenly to each method's own bulk volume. The bicrystal's mesh has 88 k-points, a Gaussian smearing of 0.15 eV is extrapolated to none, and the smooth cutoff's middle is 450 eV in r²SCAN, 450 eV in PBEsol and 450 eV in RPBE. The search for lower electronic states was on for these energies.", "search": "Potentials only proposed the structures. 9,967 trials, many with annealing, varied the grains' slide and the boundary's number of atoms, in repeats of up to 2 coincidence cells. Most ran on the learned potential NEP89, and the learned potential PET-MAD ranked the best. The first two searches, which were independent, did not end on the same energy. r²SCAN relaxed 3 candidates, and this is the lowest that ended soundly, or the simplest within 0.003 J/m² plus 0.7% of it. The cut is the weakest that the potential found among 44 flat and wavy ones, with the two weakest compared in r²SCAN.", "lab_check": "This sort missed its lab check, of clean boundaries in metals. The median of three of our higher-energy boundaries stood for a polycrystal. The energies were measured hot, and ours are at 0 K. Works of separation are unchecked.", "our_tests": "These are of samples from all our crystals. Of 62 boundaries searched again, about three times as long and from other seeds, 4 fell by 3 to 5% in energy and no other by over 1%. In 30, grains 1.7 times as thick changed the energy by 1.3% on average (at most 6.5%), and the excess volume by 0.03 Å (10% of its mean). Relaxing 13 again, with no symmetry and the program's own tolerances and test for saddles, left 12 within 0.5%, while one grain of the other transformed. On six, VASP's r²SCAN was within 3% of our DFT code's in the work of separation, and in the energy within 4%, or 0.003 J/m² for a twin of 0.02.", "doubts": ["In our r²SCAN single points the ω phase lies about 15 meV an atom below hcp, so an ω-like core would be favoured.", "Some of these results are doubtful; see the notes after them."], "geometry": {"relation": "The upper grain is the lower one turned by 180° about the boundary's normal.", "disorientation_deg": 21, "lower_grain's_directions": {"x": "[1-210]", "y": "[10-1-6]"}, "r²SCAN_lattice_constants_A": [2.936, 2.936, 4.638], "in_series": ["symmetric tilt about [1-210], at 159° (the tilt angle, which is 0° on (0001))", "twins by 180° about the boundary's normal"]}, "boundary_energy_J_m2": {"r²SCAN": 0.61, "PBEsol": 0.586, "RPBE": 0.589}, "work_of_separation_J_m2": {"r²SCAN": 3.6, "PBEsol": 4.02, "RPBE": 3.26}, "agreement": "The methods agree on the sign of the boundary's energy, and span 4% of r²SCAN's value. The methods agree on the sign of the work of separation, and span 21% of r²SCAN's value.", "r²SCAN_plain_faces": {"about": "r²SCAN relaxed the perfect crystal's slab, 14 Å thick or more and in its smallest repeat, at the flat cut on this plane that the potential found weakest. Where the grains' planes differ, it's the mean of their two slabs. The work to those faces is the work of that cleaving less the boundary's energy.", "work_of_cleaving_the_perfect_crystal_J_m2": 4.23, "work_of_separation_to_those_faces_J_m2": 3.62}, "r²SCAN_form": {"about": "A bond joins atoms within 3.52 Å. An atom is disturbed if its nearest shells, of twelve or more atoms, lie, as a root mean square, over a tenth of the shortest bond from their places in either grain. A hole's radius is the distance from its middle to the nearest nucleus. Counts are for one boundary.", "excess_volume_A3_per_A2": 0.16, "repeat_in_coincidence_cells": 1, "repeat's_area_A2": 41.5, "the_boundary's_plane_is": "no mirror or glide plane", "disturbed_atoms_per_nm2": 31.3, "net_bonds_missing_per_nm2": 9.6, "bonds_cut_in_separation_per_nm2": 36.1, "shortest_distances_A": {"bicrystal": {"Ti–Ti": 2.53}, "bulk": {"Ti–Ti": 2.87}}, "roomiest_hole's_radius_A": {"bicrystal": 2.12, "bulk": 2.05}}, "r²SCAN_sites": {"about": "The 12 most disturbed of the boundary's unlike sites, and then the bulk's.", "columns": ["element", "height_over_the_boundary_A", "in_each_repeat", "bonds", "shortest_bond_A", "mean_bond_A", "voronoi_volume_A3", "moment_muB"], "rows": [["Ti", 1.15, 1, 12, 2.7, 3.07, 20.0, 0.58], ["Ti", -0.25, 1, 12, 2.65, 2.92, 17.4, -0.08], ["Ti", 0.71, 1, 10, 2.69, 2.78, 16.3, 0.31], ["Ti", 1.23, 1, 12, 2.77, 2.87, 16.7, 0.04], ["Ti", -0.99, 1, 11, 2.53, 2.9, 17.6, -0.38], ["Ti", 2.41, 1, 11, 2.63, 2.86, 16.9, -0.16], ["Ti", -1.7, 1, 11, 2.81, 2.86, 17.2, 0.11], ["Ti", -3.49, 1, 11, 2.53, 2.85, 16.8, -0.14], ["Ti", 1.24, 1, 11, 2.84, 2.97, 19.3, 0.65], ["Ti", -2.08, 1, 11, 2.69, 2.91, 18.3, 0.07], ["Ti", -0.03, 1, 12, 2.69, 2.94, 17.9, -0.03], ["Ti", -2.68, 1, 13, 2.83, 2.97, 18.0, 0.21], ["Ti", "bulk", null, 12, 2.87, 2.9, 17.3, 0.0]]}, "r²SCAN_other_forms": [{"repeat_in_coincidence_cells": 1, "boundary_energy_J_m2": 0.649, "excess_volume_A3_per_A2": 0.1}, {"repeat_in_coincidence_cells": 1, "boundary_energy_J_m2": 0.656, "excess_volume_A3_per_A2": 0.2}], "r²SCAN_structure": {"about": "The relaxed bicrystal, in Cartesian Å. One boundary lies at z = 12.66, and the other at about 0.", "cell": [[2.936, 0.0, 0.0], [-1.468, 14.145, 0.0], [0.0, 0.0, 25.32]], "atoms": ["Ti 2.20 1.02 0.71", "Ti 2.20 3.68 1.15", "Ti -0.73 8.08 1.23", "Ti 0.73 10.60 1.24", "Ti 0.73 5.99 2.41", "Ti 0.73 13.21 2.57", "Ti 0.73 1.58 3.04", "Ti 0.73 8.65 3.59", "Ti -0.73 11.08 3.79", "Ti 0.73 4.06 4.19", "Ti 2.20 6.51 4.83", "Ti -0.73 13.65 5.07", "Ti 2.20 1.96 5.54", "Ti -0.73 9.11 6.03", "Ti 0.73 11.54 6.31", "Ti 2.20 4.51 6.72", "Ti 0.73 7.00 7.33", "Ti 0.73 14.13 7.59", "Ti 0.73 2.40 8.07", "Ti 0.73 9.52 8.53", "Ti -0.73 12.00 8.77", "Ti 0.73 4.97 9.17", "Ti -0.73 7.40 9.98", "Ti 0.73 0.49 10.15", "Ti 2.20 2.92 10.58", "Ti -0.73 10.06 10.96", "Ti 0.73 12.44 11.19", "Ti 0.73 5.31 11.67", "Ti 0.73 8.15 12.41", "Ti 2.20 1.18 12.63", "Ti -0.73 13.13 13.37", "Ti -0.73 10.46 13.81", "Ti 2.20 6.06 13.89", "Ti 0.73 3.54 13.90", "Ti 0.73 8.16 15.07", "Ti 0.73 0.93 15.23", "Ti 0.73 12.57 15.70", "Ti 0.73 5.49 16.25", "Ti 2.20 3.07 16.45", "Ti 0.73 10.08 16.85", "Ti -0.73 7.64 17.49", "Ti 2.20 0.49 17.73", "Ti -0.73 12.18 18.20", "Ti 2.20 5.04 18.69", "Ti 0.73 2.60 18.97", "Ti -0.73 9.63 19.38", "Ti 0.73 7.15 19.99", "Ti 0.73 0.02 20.25", "Ti 0.73 11.74 20.73", "Ti 0.73 4.62 21.19", "Ti 2.20 2.15 21.43", "Ti 0.73 9.18 21.83", "Ti 2.20 6.75 22.64", "Ti 0.73 13.66 22.81", "Ti -0.73 11.22 23.24", "Ti 2.20 4.09 23.62", "Ti 0.73 1.71 23.85", "Ti 0.73 8.84 24.33", "Ti 0.73 5.99 25.07", "Ti -0.73 12.97 25.29"]}, "notes_on_the_results": {"doubts": ["The grains are distorted even in their middles (an atom's neighbours lie up to 0.13 Å from their places), so the two boundaries interact. ", "Its other forms may differ from it only in their grains' thickness.", "In r²SCAN the bicrystal is spin-polarised.", "In r²SCAN, PBEsol and RPBE the cleaved cell is spin-polarised."]}, "run_times": ["search for the boundary's low forms, on the learned potential NEP89 (in LAMMPS) and the learned potential PET-MAD, 4 runs: 794 to 988 s each on 16 vCPUs (AMD EPYC).", "r²SCAN relaxation of the bulk, in our DFT code (2 atoms): 21 s on 16 vCPUs (AMD EPYC).", "r²SCAN relaxation of one form of the boundary, with single points of it and of the perfect crystal, in our DFT code, 3 runs (58 to 60 atoms): 392 to 1,190 s each on 16 vCPUs (Intel Xeon).", "r²SCAN single points of the bicrystal and the perfect crystal, in our DFT code (60 atoms): 4,780 s on 16 vCPUs (AMD EPYC).", "search for the weakest cut, on the learned potential PET-MAD, 2 runs (60 atoms): 58 to 70 s each on 16 vCPUs (AMD EPYC, Intel Xeon).", "r²SCAN relaxation and single point of the cleaved cell, in our DFT code, 2 runs (60 atoms): 18,464 to 19,109 s each on 16 vCPUs (AMD EPYC).", "r²SCAN relaxation of one form of the boundary, with single points of it and of the perfect crystal, in our DFT code, 3 runs (58 to 60 atoms): 58 to 75 s each on one H100.", "r²SCAN single points of the bicrystal and the perfect crystal, in our DFT code, 3 runs (58 to 60 atoms): 130 to 166 s each on one H100.", "r²SCAN relaxation and single point of the cleaved cell, in our DFT code, 3 runs (34 to 60 atoms): 184 to 610 s each on one H100.", "PBEsol relaxation of the bulk, in our DFT code (2 atoms): 16 s on 16 vCPUs (AMD EPYC).", "PBEsol single points of the bicrystal and the perfect crystal, in our DFT code (30 atoms): 42 s on one H100.", "PBEsol single point of the cleaved cell, in our DFT code (60 atoms): 72 s on one H100.", "RPBE relaxation of the bulk, in our DFT code (2 atoms): 20 s on 16 vCPUs (AMD EPYC).", "RPBE single points of the bicrystal and the perfect crystal, in our DFT code (60 atoms): 49 s on one H100.", "RPBE single point of the cleaved cell, in our DFT code (60 atoms): 80 s on one H100.", "search for the perfect crystal's weakest flat cut, on the learned potential PET-MAD (34 atoms): 32 s on 8 vCPUs (Intel Xeon)."]}